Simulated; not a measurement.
{"material": "TaPd2", "space_group": "Immm (71)", "method": "Plane-wave PAW DFT in our DFT code, on a perfect, fully ordered crystal, which may really be disordered, or stable only at another pressure or temperature. The main method, r²SCAN, relaxed it at 0 K within its space group, and searched its primitive cell for a lower electronic or magnetic state. Its Fermi surface is in r²SCAN, PBEsol, LAK (the meta-GGA of Lebeda, Aschebrock and Kümmel), HSE06 and r²SCAN with spin–orbit coupling, all from that structure and any moments, with no further search. Spin–orbit coupling is left out unless it's named. The interpolated bands were cut into sheets at a row of energies, for a thermal mean at 295 K, and Chambers's formula was summed over the electrons' semiclassical orbits on them, without magnetic breakdown. Except in any section on phonons, the scattering isn't calculated. Every state is assumed to have either the same mean free path λ or the same relaxation time, whose size then cancels from the weak-field Hall coefficient.", "definitions": "The Hall tensor R is that of E = (R B) × J, and is negative for electrons. Its mean is a third of its trace. The Hall density is 1/|eR|, from that mean, and counts the carriers only for a single round pocket. ρλ is the resistivity times an equal path, and its mean is that of the mean conductivity. The Hall mobility is the size of the mean R over the mean resistivity, so in an anisotropic metal it mixes directions. It's left out where the anisotropy is extreme, or puts it above the mobility for every choice of axes. The ballistic conductance is per area of the named plane. x lies along a, y in the plane of a and b, and z at right angles to both.", "tests": "Our tests, as shares of a Hall tensor's largest component (or of 0.5e-10 m³/C, if that is more), for assumed scattering: in the main method, finer meshes and sheets moved about 4,000 metals' tensors at 0 K by a median 0.3%, about one in 100 by over 10%, and the worst by 56%. Our own sum over the triangles stands in for the orbits where the usual sheets failed, where ρλ differs over tenfold between directions, or where the tensors at 0 and 295 K lie very far apart. In PBEsol, VASP with BoltzTraP2 repeated 131 cells of up to 8 atoms within a median 2.5% for equal paths and 5% for equal times, though a tenth were over about 20% off, and the worst 73%. The finer settings moved the mean transverse magnetoresistance at 100 T nm by a median 0.3% of itself and up to 20%, where it's over 0.001%. HSE06's k-mesh is twice as coarse as the others', and neither it nor the phonons' meshes were tested.", "lab_check": "Our Hall coefficients missed their lab check, which was fixed beforehand for equal paths. In 15 nonmagnetic compounds at room temperature, two of them silicides and none an aluminide, the main method's differed from the measured ones by a median 59%, with one sign wrong, and 5 of 14 elements' signs were wrong too. For equal times the compounds' differed by 57%, with no sign wrong. With the phonons' own scattering they differed by 39%, with no sign wrong, in the 14 that gave a value. Most of the measurements are of films or were read off figures, and three doubtful ones were left out. Other studies of three of our worst misses, which we looked for only afterwards, differ from those used by up to tenfold and lie nearer to ours, so these figures may overstate our errors up to twofold.", "series": ["The Pd–Ta system: Hall coefficients"], "doubts": ["Some of these results are doubtful; see the notes after them."], "with_the_phonons'_scattering": {"method": "The linearised Boltzmann equation was solved at 295 K, at each functional's own 0 K lattice and without spin–orbit coupling, with harmonic phonons and their couplings from density-functional perturbation theory. It leaves out thermal expansion, anharmonicity, defects and all other scattering. The mean free path is ρλ over the resistivity, averaged over three axes.", "by_method": {"r²SCAN": {"Hall_coefficient_1e-10_m3_C": {"field along a": 1.84, "field along b": 0.427, "field along c": 1.5, "mean": 1.26}, "resistivity_uohm_cm": {"along a": 13.3, "along b": 12.0, "along c": 30.1, "mean": 15.7}, "mean_free_path_nm": 6.16, "Hall_mobility_cm2_V_s": 8.0, "cell_lengths_A": [2.881, 3.834, 8.448]}, "PBEsol": {"Hall_coefficient_1e-10_m3_C": {"field along a": 1.92, "field along b": -0.328, "field along c": 1.16, "mean": 0.915}, "resistivity_uohm_cm": {"along a": 11.0, "along b": 10.6, "along c": 26.9, "mean": 13.5}, "mean_free_path_nm": 6.9, "Hall_mobility_cm2_V_s": 6.8, "cell_lengths_A": [2.848, 3.84, 8.38]}, "RPBE": {"Hall_coefficient_1e-10_m3_C": {"field along a": 1.96, "field along b": 0.393, "field along c": 1.35, "mean": 1.23}, "resistivity_uohm_cm": {"along a": 13.9, "along b": 12.7, "along c": 30.9, "mean": 16.4}, "mean_free_path_nm": 6.09, "Hall_mobility_cm2_V_s": 7.5, "cell_lengths_A": [2.925, 3.884, 8.567]}}, "the_resistivity's_lab_check": "This method missed its lab check. At room temperature the main method differed from the measured phonon-limited resistivities of 10 compounds by a factor of 1.6 on average (7 too low). Studies of one compound can differ by 70%. It differed from 16 less certain values, most of which include defects' resistance, by a factor of 1.9 on average (15 too low)."}, "Hall_coefficient_at_295_K_for_assumed_scattering_1e-10_m3_C": {"r²SCAN": {"equal_mean_free_paths": {"field along a": -0.032, "field along b": -1.9, "field along c": 0.233, "mean": -0.566}, "equal_relaxation_times": {"field along a": 0.642, "field along b": -1.08, "field along c": 0.655, "mean": 0.072}}, "PBEsol": {"equal_mean_free_paths": {"field along a": 0.443, "field along b": -1.82, "field along c": 0.202, "mean": -0.391}, "equal_relaxation_times": {"field along a": 0.953, "field along b": -1.13, "field along c": 0.616, "mean": 0.146}}, "LAK": {"equal_mean_free_paths": {"field along a": -0.399, "field along b": -2.0, "field along c": 0.39, "mean": -0.672}, "equal_relaxation_times": {"field along a": 0.383, "field along b": -1.16, "field along c": 0.721, "mean": -0.019}}, "HSE06": {"equal_mean_free_paths": {"field along a": -0.387, "field along b": -2.03, "field along c": 0.398, "mean": -0.673}, "equal_relaxation_times": {"field along a": 0.529, "field along b": -1.03, "field along c": 0.766, "mean": 0.09}}, "r²SCAN with spin–orbit coupling": {"equal_mean_free_paths": {"field along a": -0.227, "field along b": -1.64, "field along c": 0.322, "mean": -0.516}, "equal_relaxation_times": {"field along a": 0.648, "field along b": -0.713, "field along c": 0.863, "mean": 0.266}}}, "its_mean_for_equal_paths": {"sign": "All 5 methods with a value have it negative, though they share that assumption.", "range_across_methods_1e-10_m3_C": 0.282, "as_percent_of_their_mean_size": 50.0, "equal_times_give_the_opposite_sign_in": ["r²SCAN", "PBEsol", "HSE06", "r²SCAN with spin–orbit coupling"]}, "by_band_in_r²SCAN_for_equal_paths": {"about": "The bands near the Fermi level, upwards in energy, but for those with next to no part. Two that a screw axis sticks together on a face of the zone count as one.", "bands": [{"percent_of_the_conductivity": 20.0, "part_of_the_mean_Hall_coefficient_1e-10_m3_C": 0.407}, {"percent_of_the_conductivity": 51.1, "part_of_the_mean_Hall_coefficient_1e-10_m3_C": 0.267}, {"percent_of_the_conductivity": 28.9, "part_of_the_mean_Hall_coefficient_1e-10_m3_C": -1.24}]}, "magnetoresistance": {"about": "The rise of the resistivity in a field, in % and to no finer than 0.001, for equal paths. It depends only on the field times the path. A mean is over fields and currents along x, y and z. These values have no lab check.", "transverse_mean": {"r²SCAN": {"100 T nm": 0.46, "1000 T nm": 17.0}, "PBEsol": {"100 T nm": 0.45, "1000 T nm": 17.0}, "LAK": {"100 T nm": 0.45, "1000 T nm": 16.0}, "HSE06": {"100 T nm": 0.42, "1000 T nm": 16.0}, "r²SCAN with spin–orbit coupling": {"100 T nm": 0.36, "1000 T nm": 16.0}}, "longitudinal_mean": {"r²SCAN": {"100 T nm": 0.41, "1000 T nm": 13.0}, "PBEsol": {"100 T nm": 0.42, "1000 T nm": 15.0}, "LAK": {"100 T nm": 0.41, "1000 T nm": 12.0}, "HSE06": {"100 T nm": 0.38, "1000 T nm": 12.0}, "r²SCAN with spin–orbit coupling": {"100 T nm": 0.33, "1000 T nm": 12.0}}, "in_r²SCAN_at_100_T_nm": {"field along x": {"current along x": 0.18, "current along y": 0.15, "current along z": 0.51}, "field along y": {"current along x": 0.33, "current along y": 0.3, "current along z": 0.83}, "field along z": {"current along x": 0.51, "current along y": 0.4, "current along z": 0.77}}}, "Fermi_surface": {"r²SCAN": {"rho_lambda_1e-16_ohm_m2": {"along a": 7.19, "along b": 8.13, "along c": 19.1, "mean": 9.53}, "mean_speed_1e5_m_s": 6.01, "ballistic_conductance_1e15_S_m2": {"(001)": 0.496, "(100)": 0.922, "(010)": 0.892, "(110)": 0.905, "(101)": 0.907, "(011)": 0.838, "(111)": 0.885}}, "PBEsol": {"rho_lambda_1e-16_ohm_m2": {"along a": 6.99, "along b": 8.06, "along c": 19.6, "mean": 9.43}, "mean_speed_1e5_m_s": 5.72, "ballistic_conductance_1e15_S_m2": {"(001)": 0.493, "(100)": 0.943, "(010)": 0.901, "(110)": 0.923, "(101)": 0.925, "(011)": 0.844, "(111)": 0.901}}, "LAK": {"rho_lambda_1e-16_ohm_m2": {"along a": 7.3, "along b": 8.23, "along c": 19.2, "mean": 9.65}, "mean_speed_1e5_m_s": 6.06, "ballistic_conductance_1e15_S_m2": {"(001)": 0.492, "(100)": 0.91, "(010)": 0.881, "(110)": 0.893, "(101)": 0.895, "(011)": 0.828, "(111)": 0.873}}, "HSE06": {"rho_lambda_1e-16_ohm_m2": {"along a": 7.41, "along b": 8.2, "along c": 18.7, "mean": 9.67}, "mean_speed_1e5_m_s": 7.03, "ballistic_conductance_1e15_S_m2": {"(001)": 0.497, "(100)": 0.902, "(010)": 0.88, "(110)": 0.888, "(101)": 0.887, "(011)": 0.83, "(111)": 0.869}}, "r²SCAN with spin–orbit coupling": {"rho_lambda_1e-16_ohm_m2": {"along a": 7.32, "along b": 8.15, "along c": 20.6, "mean": 9.75}, "mean_speed_1e5_m_s": 5.9, "ballistic_conductance_1e15_S_m2": {"(001)": 0.467, "(100)": 0.903, "(010)": 0.883, "(110)": 0.89, "(101)": 0.888, "(011)": 0.827, "(111)": 0.87}}}, "at_0_K": {"Hall_coefficient_1e-10_m3_C": {"r²SCAN": {"equal_mean_free_paths": {"field along a": 0.058, "field along b": -2.1, "field along c": 0.155, "mean": -0.63}, "equal_relaxation_times": {"field along a": 0.617, "field along b": -1.1, "field along c": 0.639, "mean": 0.051}}}, "largest_change_of_a_component_with_finer_meshes_and_sheets_in_r²SCAN": {"equal_mean_free_paths": {"1e-10_m3_C": 0.003, "percent_of_the_largest_component": 0.1}, "equal_relaxation_times": {"1e-10_m3_C": 0.002, "percent_of_the_largest_component": 0.2}}}, "copper_calculated_likewise": {"Hall_coefficient_at_295_K_1e-10_m3_C": {"with_the_phonons'_scattering": {"r²SCAN": -0.399, "PBEsol": -0.389, "RPBE": -0.477}, "equal_mean_free_paths": {"r²SCAN": -0.357, "PBEsol": -0.358, "LAK": -0.35, "HSE06": -0.375}, "equal_relaxation_times": {"r²SCAN": -0.452, "PBEsol": -0.453, "LAK": -0.444, "HSE06": -0.472}}, "transverse_magnetoresistance_at_100_T_nm_percent": {"r²SCAN": 0.027, "PBEsol": 0.027, "LAK": 0.027, "HSE06": 0.028}}, "structure_in_r²SCAN": {"conventional_cell": {"lengths_A": [2.881, 3.8335, 8.4477], "angles_deg": [90.0, 90.0, 90.0]}, "primitive_vectors_A": [[-1.4405, 1.9168, 4.2238], [1.4405, -1.9168, 4.2238], [1.4405, 1.9168, -4.2238]], "fractional_sites": [["Ta", 0.0, 0.0, 0.0], ["Pd", 0.3349, 0.3349, 0.0], ["Pd", 0.6651, 0.6651, 0.0]]}, "notes_on_the_results": {"doubts": ["The mean Hall coefficient's sign depends on the scattering: r²SCAN's for equal paths is the opposite of that for equal times and the phonons' own scattering in r²SCAN, PBEsol and RPBE, and so may be wrong.", "In r²SCAN its ρλ differs 2.7-fold between directions, so a polycrystal's Hall coefficient can lie far from this mean."]}, "run_times": ["r²SCAN relaxation of the crystal, with a search for lower electronic states, in our DFT code (3 atoms): 540 s on 32 vCPUs (Intel Xeon).", "r²SCAN Fermi sheets at 295 K, with their orbits in a magnetic field, in our DFT code (3 atoms): 380 s on 16 vCPUs (AMD EPYC 9755).", "r²SCAN Fermi sheets at 0 K, with their orbits in a magnetic field, in our DFT code, 2 runs (3 atoms): 35 to 192 s each on 16 vCPUs (AMD EPYC, AMD EPYC 9755).", "PBEsol Fermi sheets at 295 K, with their orbits in a magnetic field, in our DFT code (3 atoms): 294 s on 16 vCPUs (Intel Xeon).", "LAK Fermi sheets at 295 K, with their orbits in a magnetic field, in our DFT code (3 atoms): 230 s on 16 vCPUs (AMD EPYC).", "HSE06 Fermi sheets at 295 K, with their orbits in a magnetic field, in our DFT code (3 atoms): 172 s on 16 vCPUs (Intel Xeon).", "r²SCAN with spin–orbit coupling Fermi sheets at 295 K, with their orbits in a magnetic field, in our DFT code (3 atoms): 108 s on 16 vCPUs (AMD EPYC).", "r²SCAN phonons and their Hall coefficient, in our DFT code (3 atoms): 6,029 s on 32 vCPUs (Intel Xeon).", "PBEsol relaxation of the crystal, with a search for lower electronic states, in our DFT code (3 atoms): 476 s on 32 vCPUs (AMD EPYC).", "PBEsol phonons and their Hall coefficient, in our DFT code (3 atoms): 1,915 s on 32 vCPUs (AMD EPYC).", "RPBE relaxation of the crystal, with a search for lower electronic states, in our DFT code (3 atoms): 753 s on 32 vCPUs (AMD EPYC).", "RPBE phonons and their Hall coefficient, in our DFT code (3 atoms): 3,002 s on 32 vCPUs (AMD EPYC 9755)."]}